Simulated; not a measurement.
{"formula": "In4Se3", "space_group": "Pnnm", "property": "surface energy and band edges", "of": {"face": "(0 1 0)", "termination": "InSe, with In at 1.65 Å and Se at 2.62 Å beneath it as cut"}, "method": {"name": "r²SCAN+rVV10 on a slab, with HSE06 for the band edges that are marked so", "program": "dft", "known_error": "In our tests on ten faces, ionisation energies were on average 0.4 eV off in HSE06 and 0.8 in r²SCAN, and up to 1.1 and 1.7 too low (MgO), and seven faces' affinities 0.3 and 0.4 eV off on average, and up to 0.9 and 1.2; the surface energy is untested."}, "notes": ["The cut isn't flat, but goes round some atoms.", "The slab is bare and stoichiometric. A learned potential (PET-OMat) chose its cut and starting positions, from which r²SCAN+rVV10 relaxed it, with its middle held. A reconstruction may have been missed."], "caution": "The crystal's structure or ground state is in some doubt; see the notes after the results.", "values": {"surface_energy_J_per_m2": 0.38, "ionisation_energy_eV": 4.78, "electron_affinity_eV": 4.37, "ionisation_energy_hse06_eV": 4.84, "electron_affinity_hse06_eV": 4.25, "gap_at_face_eV": 0.41, "tensile_surface_stress_averaged_over_directions_N_per_m": 0.3, "outer_atoms_move_out_from_slab_middle_A": {"Se": -0.08, "In": -0.4}}, "structure": {"cell": {"a": 12.369, "b": 15.302, "c": 4.099}, "sites": [["In", "4g", 0.0251, 0.1865, 0], ["In", "4g", 0.1048, 0.4253, 0], ["In", "4g", 0.1434, 0.0327, 0], ["In", "4g", 0.1607, 0.7099, 0], ["Se", "4g", 0.3432, 0.4241, 0], ["Se", "4g", 0.3484, 0.0957, 0], ["Se", "4g", 0.3609, 0.7704, 0]], "relaxed_in": "r²SCAN+rVV10", "starting_structure": "a calculated one from the Materials Project", "slab": {"atoms": 56, "thickness_A": 30.6, "surface_cell": {"a": 4.1, "b": 12.37, "gamma": 90.0}}}, "ground_state": {"method": "r²SCAN+rVV10", "program": "dft", "energy_above_hull_meV_per_atom": 9, "magnetic_order": "none"}, "notes_on_the_results": {"notes": ["The cut breaks 7.9 In–Se (3.16 Å) bonds per nm², besides 7.9 In–Se (3.48 Å) and 2.0 In–In (3.46 Å) contacts, for the two new faces together.", "The remaining notes are on the crystal's structure and ground state.", "In r²SCAN+rVV10, a gap as narrow as this crystal's is often half the real one, or less."]}, "run_times": {"this_property": ["The learned potential PET-OMat, first guess at the structure, which DFT may not use (28 atoms): 12 s on 4 vCPUs (Intel Xeon).", "The learned potential PET-OMat, screening and relaxations of candidate slabs, 3 runs (at most 128 atoms): from 65 s (1 face) to 11 min (12 faces) on 16 vCPUs, summing to 15 min.", "r²SCAN+rVV10 relaxation in a fixed cell, 7 runs (12 k-points, cell with vacuum): from 35 s (28 atoms, 8 steps) to 2.7 min (56 atoms, 10 steps) on 16 vCPUs (AMD EPYC), summing to 10 min.", "r²SCAN+rVV10 single point, 12 runs: from 16 s (28 atoms, 63 k-points) to 93 s (56 atoms, 14 k-points, cell with vacuum) on 16 vCPUs (AMD EPYC), summing to 6.7 min.", "r²SCAN+rVV10 single point (28 atoms, 8 k-points, cell with vacuum): 45 s on 4 vCPUs (AMD EPYC).", "r²SCAN+rVV10 single point with band energies, 4 runs: from 12 s (28 atoms, 24 k-points, bands at 1 k-point) to 2.6 min (56 atoms, 14 k-points, bands at 21 k-points, cell with vacuum) on 16 vCPUs (AMD EPYC), summing to 6.0 min.", "HSE06 single point with band energies (28 atoms, 12 k-points, bands at 3 k-points): 34 s on 32 vCPUs (AMD EPYC).", "HSE06 single point, 3 runs (28 atoms, 8 k-points, cell with vacuum): 13 to 16 min each on 16 vCPUs (AMD EPYC), summing to 46 min.", "Together these used 23 vCPU-hours.", "These runs were for 4 cuts of its faces together."]}}